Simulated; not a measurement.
{"formula": "Rh2O3", "space_group": "Pbcn", "property": "Seebeck coefficient against doping and temperature", "of": {"carriers": "electrons"}, "method": {"name": "Boltzmann equation at a constant relaxation time, on HSE06's bands with spin–orbit coupling, as our own script fitted them to its levels and r²SCAN's", "program": "The DFT code and BoltzTraP2 26.3.1", "known_error": "In our tests on 16 doped crystals with gaps under 1 eV in r²SCAN, it missed 66 measured coefficients by 20 μV/K in the median, and nine in ten by under 70."}, "notes": ["BoltzTraP2 interpolated the bands from 165 k-points that symmetry leaves distinct, and misses further points near the edges by about 2 meV.", "Each mass is that of one parabolic band with as many electrons and the same conductivity or Seebeck coefficient.", "The values without an axis are for grains of all orientations side by side.", "While one sign of carrier conducts, the coefficient depends on how the relaxation time changes with energy, and not on its length. The second set of values has scattering in proportion to the density of states, which in doped crystals missed measurements by more, nearly always falling short, and sometimes had the wrong sign.", "Doping only moves the Fermi level in the static crystal's bands, which is crude at 10²¹ per cm³. Phonon drag and polarons are left out, and whether the crystal can be so doped or so heated isn't calculated.", "The remaining notes are on the crystal's structure and ground state.", "The measured crystal that matches it was made under high pressure, and may be only metastable at normal pressure."], "caution": "Some of these results are doubtful; see the notes after them.", "structure": {"cell": {"a": 7.265, "b": 5.183, "c": 5.389}, "sites": [["Rh", "8d", 0.1063, 0.2497, 0.0308], ["O", "4c", 0, 0.5511, 0.25], ["O", "8d", 0.1512, 0.1062, 0.3872]], "relaxed_in": "r²SCAN", "starting_structure": "a measured one from the Crystallography Open Database"}, "values": {"net_doping_per_cm3": [1e+18, 1e+19, 1e+20, 1e+21], "seebeck_coefficient_microvolt_per_K": {"300 K": [-651, -453, -262, -104], "600 K": [-751, -553, -356, -173], "900 K": [-807, -609, -411, -221]}, "seebeck_coefficient_with_scattering_by_density_of_states_microvolt_per_K": {"300 K": [-567, -371, -192, -57], "600 K": [-678, -480, -286, -111], "900 K": [-736, -538, -341, -154]}, "seebeck_coefficient_by_axis_microvolt_per_K": {"a": {"300 K": [-647, -449, -256, -91], "600 K": [-733, -535, -338, -152], "900 K": [-781, -582, -385, -192]}, "b": {"300 K": [-684, -487, -295, -124], "600 K": [-782, -584, -387, -197], "900 K": [-834, -636, -438, -244]}, "c": {"300 K": [-637, -440, -251, -107], "600 K": [-755, -557, -361, -184], "900 K": [-819, -621, -424, -235]}}, "conductivity_over_relaxation_time_1e18_per_ohm_m_s": {"300 K": [0.016, 0.16, 1.6, 15], "600 K": [0.014, 0.14, 1.4, 13], "900 K": [0.012, 0.12, 1.2, 11]}, "conductivity_over_relaxation_time_by_axis_1e18_per_ohm_m_s": {"a": {"300 K": [0.024, 0.24, 2.4, 21], "600 K": [0.02, 0.2, 1.9, 17], "900 K": [0.015, 0.15, 1.5, 14]}, "b": {"300 K": [0.0085, 0.085, 0.88, 11], "600 K": [0.0099, 0.099, 1.0, 10], "900 K": [0.0098, 0.098, 0.98, 9.8]}, "c": {"300 K": [0.015, 0.15, 1.4, 12], "600 K": [0.013, 0.13, 1.3, 12], "900 K": [0.011, 0.11, 1.1, 11]}}, "fermi_level_above_the_conduction_band_bottom_eV": {"300 K": [-0.12, -0.06, 0.0, 0.1], "600 K": [-0.31, -0.2, -0.07, 0.07], "900 K": [-0.53, -0.35, -0.17, 0.02]}, "conductivity_mass_in_electron_masses": {"300 K": [1.8, 1.8, 1.8, 1.9], "600 K": [2.0, 2.0, 2.0, 2.1], "900 K": [2.3, 2.3, 2.3, 2.5]}, "seebeck_mass_in_electron_masses": {"300 K": [3.4, 3.4, 3.5, 3.8], "600 K": [3.7, 3.7, 3.7, 3.8], "900 K": [3.8, 3.8, 3.8, 3.8]}, "highest_power_factor_over_relaxation_time_1e10_W_per_m_K2_s": {"300 K": 16, "600 K": 40, "900 K": 56}, "doping_at_that_power_factor_per_cm3": {"300 K": 7e+20, "600 K": 1e+21, "900 K": 1e+21}, "seebeck_coefficient_at_that_power_factor_microvolt_per_K": {"300 K": -125, "600 K": -173, "900 K": -221}, "gap_of_these_bands_eV": 2.53}, "ground_state": {"method": "r²SCAN", "program": "dft", "energy_above_hull_meV_per_atom": 0, "magnetic_order": "none"}, "notes_on_the_results": {"notes": ["The bands are r²SCAN's, corrected by a fit to HSE06's own levels at 52 k-points. Near the edges the fit misses a point that is left out of it by about 14 meV, on average.", "The bands have a gap of 2.53 eV, against a gap of 0.99 eV in r²SCAN with spin–orbit coupling.", "Within 0.3 eV of their bottom, the conduction bands have minima at Γ (one valley), at Γ (one valley, 0.04 eV higher), at a point near k = (0.28, 0.5, 0.5) (one valley, 0.24 eV higher) and at the zone-boundary point k = (0, 0.5, 0.5) (one valley, shared by 2 bands, 0.28 eV higher). Here k is in the reciprocal axes of the conventional cell. Near the valence band's top the fit misses one of HSE06's own levels by 34 meV. Valleys with a barrier of under 15 meV between them count as one.", "The highest power factor is sought among the dopings of 10¹⁷ to 10²¹ per cm³ that give the coefficient the carriers' own sign, and leave the Fermi level within 0.5 eV of the gap. At 600 and 900 K it is still rising at one of those limits.", "The remaining notes are on the crystal's structure and ground state.", "In our tests on compounds of Rh, Ir, Pd, Pt or Au with oxygen or a halogen, so narrow a gap in r²SCAN was typically 45 to 65% narrower than HSE06's, which may itself be too wide."]}, "run_times": {"this_property": ["r²SCAN+SOC single point with band energies, 6 runs (20 atoms, 96 k-points): from 20 s (bands at 10 k-points) to 45 s (bands at 59 k-points) on 16 vCPUs (AMD EPYC), summing to 3.1 min.", "Gaussian-process model of a hybrid's correction to the bands, 4 runs: 1 to 3 s each on 4 vCPUs (Intel Xeon), summing to 8 s.", "HSE06+SOC single point with band energies, 6 runs (20 atoms, 24 k-points, light settings): from 94 s (bands at 6 k-points) to 2.0 min (bands at 9 k-points) on 32 vCPUs (AMD EPYC), summing to 11 min.", "BoltzTraP2, band interpolation and Boltzmann transport (20 atoms, 21 bands, 165 irreducible k-points): 7 s on 4 vCPUs (Intel Xeon).", "BoltzTraP2, band interpolation and search for valleys (20 atoms, 21 bands, 165 irreducible k-points): 2 s on 4 vCPUs (Intel Xeon).", "Together these used 6.6 vCPU-hours."]}}